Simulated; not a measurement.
{"formula": "FeCo2Ni3", "space_group": "P2_1/m", "property": "plasma frequency and Fermi velocity", "method": {"name": "r²SCAN", "program": "The DFT code and BoltzTraP2 26.3.1", "known_error": "In our tests on 28 metals, its plasma frequencies missed the measured ones by 13% in the median and were mostly too high, most of all in the magnets Fe and FeSn, at 1.7 and 2.6 times the measured."}, "notes": ["BoltzTraP2 interpolated the bands from 1107 irreducible k-points. The sums over the Fermi surface are at 300 K, without spin–orbit coupling. The plasma frequency is Drude's, unscreened. All electrons are taken to have one mean free path λ, which isn't calculated. Correlations that make electrons heavier are left out.", "These are the figures of the magnetic order that is given, and can change much with that order.", "The remaining notes are on the crystal's structure and ground state.", "r²SCAN puts the magnetic metals Cr, Fe and Co too low in energy beside many of their compounds, so one that has been made can seem unstable, most of all where that element is among its competing phases.", "r²SCAN can give a metal moments that are too large, or that the real one lacks, and can choose the wrong order."], "structure": {"cell": {"a": 7.083, "b": 2.468, "c": 7.43, "beta": 90.92}, "sites": [["Fe", "2e", 0.1256, 0.25, 0.2484], ["Co", "2e", 0.1333, 0.25, 0.9176], ["Co", "2e", 0.6217, 0.25, 0.5826], ["Ni", "2e", 0.1284, 0.25, 0.5825], ["Ni", "2e", 0.6252, 0.25, 0.2506], ["Ni", "2e", 0.6231, 0.25, 0.9156]], "relaxed_in": "r²SCAN", "starting_structure": "a calculated one from the Alexandria database"}, "values": {"plasma_frequency_eV": 6.08, "rms_fermi_velocity_1e5_m_per_s": 4.16, "resistivity_times_mean_free_path_1e-16_ohm_m2": 8.58, "lowest_plasma_frequency_eV": 5.56, "highest_plasma_frequency_eV": 6.81, "resistivity_times_mean_free_path_along_best_axis_1e-16_ohm_m2": 5.77, "resistivity_times_mean_free_path_along_worst_axis_1e-16_ohm_m2": 12.4, "spin_polarisation_of_current_percent": 72}, "ground_state": {"method": "r²SCAN", "program": "dft", "energy_above_hull_meV_per_atom": 84, "magnetic_order": "ferromagnetic"}, "notes_on_the_results": {"notes": ["The plasma frequency is 6.81 eV along b, 5.81 at 11° from [101] and 5.56 at 8° from [10−1], with a root mean square of 6.08.", "The resistivity times λ is 5.77 × 10⁻¹⁶ Ω m² along b, 10.5 at 4° from [101] and 12.4 at 6° from [10−1], with a harmonic mean of 8.58.", "The mean plasma frequency is 5.65 eV for the majority spin and 2.27 eV for the minority spin, which add in squares. In these sums the two spins have 0.14 and 0.75 states per eV and atom, with root-mean-square velocities of 9.83 and 1.68 × 10⁵ m/s. With one relaxation time, the current's spin polarisation is 72%, in favour of the majority spin."]}, "run_times": {"this_property": ["r²SCAN single point with band energies, 11 runs (12 atoms, 700 k-points, spin-polarised): from 37 s to 56 s (both of those: bands at 160 k-points) on 16 vCPUs, summing to 8.3 min.", "BoltzTraP2, band interpolation and Boltzmann transport, 3 runs (12 atoms, 27 bands): from 51 s (158 irreducible k-points) to 84 s (1,107 irreducible k-points) on 4 vCPUs (AMD EPYC), summing to 3.3 min.", "Together these used 2.4 vCPU-hours."]}}